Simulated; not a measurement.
{"formula": "ZnAl2Te3Se", "space_group": "P1", "property": "Seebeck coefficient against doping and temperature", "of": {"carriers": "electrons"}, "method": {"name": "Boltzmann equation at a constant relaxation time, on r²SCAN's bands with spin–orbit coupling and without rVV10", "program": "The DFT code and BoltzTraP2 26.3.1", "known_error": "In our only tests with gaps over 1 eV in r²SCAN, on three oxides and TiCoSb, whose gaps reach 2.2 eV, it fell short of all 14 measured coefficients, typically by a third."}, "notes": ["BoltzTraP2 interpolated the bands from 582 k-points that symmetry leaves distinct, and misses further points near the edges by about 2 meV.", "Each mass is that of one parabolic band with as many electrons and the same conductivity or Seebeck coefficient.", "The values without an axis are for grains of all orientations side by side. In so low a symmetry the axes are the conductivity's principal ones, which are found anew at each doping and temperature.", "While one sign of carrier conducts, the coefficient depends on how the relaxation time changes with energy, and not on its length. The second set of values has scattering in proportion to the density of states, which in doped crystals missed measurements by more, nearly always falling short, and sometimes had the wrong sign.", "Doping only moves the Fermi level in the static crystal's bands, which is crude at 10²¹ per cm³. Phonon drag and polarons are left out, and whether the crystal can be so doped or so heated isn't calculated.", "The remaining notes are on the crystal's structure and ground state.", "The gap in r²SCAN+rVV10 is typically 20 to 30% too narrow, by our tests.", "With spin–orbit coupling a gap in r²SCAN+rVV10 is usually too narrow, so it needn't be nearer the real one than the gap without."], "caution": "Some of these results are doubtful; see the notes after them.", "values": {"net_doping_per_cm3": [1e+18, 1e+19, 1e+20, 1e+21], "seebeck_coefficient_microvolt_per_K": {"300 K": [-324, -152, -69, -38], "600 K": [-454, -269, -138, -72], "900 K": [-553, -360, -202, -103]}, "seebeck_coefficient_with_scattering_by_density_of_states_microvolt_per_K": {"300 K": [-264, -88, -8, -1], "600 K": [-354, -165, -34, -6], "900 K": [-424, -231, -73, -12]}, "seebeck_coefficient_by_axis_microvolt_per_K": {"best conducting": {"300 K": [-328, -156, -70, -34], "600 K": [-460, -274, -138, -68], "900 K": [-554, -361, -198, -98]}, "second": {"300 K": [-318, -144, -65, -39], "600 K": [-442, -256, -133, -77], "900 K": [-541, -349, -196, -114]}, "third": {"300 K": [-326, -155, -73, -42], "600 K": [-462, -276, -146, -74], "900 K": [-566, -374, -215, -99]}}, "conductivity_over_relaxation_time_1e18_per_ohm_m_s": {"300 K": [0.11, 1.1, 9.4, 61], "600 K": [0.1, 1.0, 8.7, 59], "900 K": [0.089, 0.88, 7.9, 56]}, "conductivity_over_relaxation_time_by_axis_1e18_per_ohm_m_s": {"best conducting": {"300 K": [0.16, 1.6, 14, 86], "600 K": [0.15, 1.5, 13, 83], "900 K": [0.13, 1.3, 12, 79]}, "second": {"300 K": [0.12, 1.1, 7.9, 52], "600 K": [0.098, 0.94, 7.4, 51], "900 K": [0.079, 0.78, 6.7, 49]}, "third": {"300 K": [0.068, 0.67, 6.0, 45], "600 K": [0.064, 0.63, 5.7, 43], "900 K": [0.058, 0.57, 5.3, 41]}}, "undoped_seebeck_coefficient_microvolt_per_K": {"900 K": -596}, "undoped_seebeck_coefficient_with_scattering_by_density_of_states_microvolt_per_K": {"900 K": -974}, "undoped_seebeck_coefficient_by_axis_microvolt_per_K": {"best conducting": {"900 K": -573}, "second": {"900 K": -491}, "third": {"900 K": -829}}, "undoped_conductivity_over_relaxation_time_1e18_per_ohm_m_s": {"900 K": 4.2e-05}, "undoped_conductivity_over_relaxation_time_by_axis_1e18_per_ohm_m_s": {"best conducting": {"900 K": 6.3e-05}, "second": {"900 K": 4e-05}, "third": {"900 K": 2.4e-05}}, "undoped_carriers_of_each_sign_per_cm3": {"900 K": 360000000000000.0}, "fermi_level_above_the_conduction_band_bottom_eV": {"300 K": [-0.03, 0.05, 0.21, 0.48], "600 K": [-0.13, 0.0, 0.18, 0.47], "900 K": [-0.26, -0.08, 0.13, 0.44]}, "conductivity_mass_in_electron_masses": {"300 K": [0.25, 0.25, 0.3, 0.46], "600 K": [0.27, 0.28, 0.32, 0.48], "900 K": [0.32, 0.32, 0.36, 0.5]}, "seebeck_mass_in_electron_masses": {"300 K": [0.27, 0.29, 0.51, 1.3], "600 K": [0.37, 0.4, 0.59, 1.2], "900 K": [0.53, 0.55, 0.7, 1.2]}, "highest_power_factor_over_relaxation_time_1e10_W_per_m_K2_s": {"300 K": 8.6, "600 K": 30, "900 K": 60}, "doping_at_that_power_factor_per_cm3": {"300 K": 1e+21, "600 K": 1e+21, "900 K": 1e+21}, "seebeck_coefficient_at_that_power_factor_microvolt_per_K": {"300 K": -38, "600 K": -72, "900 K": -103}, "with_a_coefficient_of_at_least_100_microvolt_per_K": {"highest_power_factor_over_relaxation_time_1e10_W_per_m_K2_s": {"300 K": 3.5, "600 K": 23}, "doping_at_that_power_factor_per_cm3": {"300 K": 3e+19, "600 K": 3e+20}, "seebeck_coefficient_at_that_power_factor_microvolt_per_K": {"300 K": -100, "600 K": -100}}, "gap_of_these_bands_eV": 1.88}, "structure": {"cell": {"a": 5.896, "b": 5.9, "c": 7.099, "alpha": 114.45, "beta": 113.51, "gamma": 90.85}, "sites": [["Zn", "1a", 0, 0, 0], ["Al", "1a", 0.247, 0.719, 0.4838], ["Al", "1a", 0.4812, 0.4803, 0.0031], ["Te", "1a", 0.0933, 0.5858, 0.7297], ["Te", "1a", 0.6203, 0.1213, 0.7288], ["Te", "1a", 0.8624, 0.8787, 0.2656], ["Se", "1a", 0.3747, 0.3641, 0.2517]], "relaxed_in": "r²SCAN+rVV10", "starting_structure": "a calculated one from the Open Quantum Materials Database"}, "ground_state": {"method": "r²SCAN+rVV10", "program": "dft", "energy_above_hull_meV_per_atom": 13, "magnetic_order": "none"}, "notes_on_the_results": {"notes": ["The bands have a gap of 1.88 eV, against a gap of 2.08 eV without spin–orbit coupling.", "Within 0.3 eV of their bottom, the conduction bands have minima at the zone-boundary point k = (0.5, 0.5, −0.5) (one valley), at Γ (one valley, 0.11 eV higher) and at the zone-boundary point k = (0, 0, 0.5) (one valley, 0.23 eV higher). Here k is in the reciprocal axes of the conventional cell. Valleys with a barrier of under 15 meV between them count as one.", "The undoped values hang on the gap, and the coefficient above all on the assumption that electrons and holes have the same relaxation time. At 900 K they hold only for a perfect crystal, since a real one's defects can outnumber so few carriers. At 900 K the coefficient can be tens of μV/K off, since the sums count no state over 18 kT from the Fermi level. At 300 and 600 K the gap is too wide for the sums to give them.", "The highest power factor is sought among the dopings of 10¹⁷ to 10²¹ per cm³ that give the coefficient the carriers' own sign, and leave the Fermi level within 0.5 eV of the gap. At 300, 600 and 900 K it is still rising at one of those limits. At 300 and 600 K its coefficient is under 100 μV/K in size, so the carriers' own conduction of heat would leave a poor thermoelectric."]}, "run_times": {"this_property": ["r²SCAN single point (7 atoms, 4×4×4 k-mesh): 17 s on 4 vCPUs (AMD EPYC).", "r²SCAN single point (7 atoms, 240 k-points): 16 s on 16 vCPUs (AMD EPYC).", "r²SCAN single point with band energies (7 atoms, 4×4×4 k-mesh, bands at 196 k-points): 27 s on 16 vCPUs (AMD EPYC).", "r²SCAN single point with band energies (7 atoms, 4×4×4 k-mesh, bands at 44 k-points): 28 s on 4 vCPUs (AMD EPYC).", "r²SCAN+SOC single point with band energies, 3 runs (7 atoms, 4×4×4 k-mesh): from 35 s (bands at 122 k-points) to 39 s (bands at 303 k-points) on 16 vCPUs (AMD EPYC), summing to 1.9 min.", "BoltzTraP2, band interpolation and Boltzmann transport (7 atoms, 16 bands, 582 irreducible k-points): 18 s on 4 vCPUs (AMD EPYC).", "BoltzTraP2, band interpolation and search for valleys (7 atoms, 16 bands, 582 irreducible k-points): 9 s on 4 vCPUs (AMD EPYC).", "Together these used 46 vCPU-minutes."]}}